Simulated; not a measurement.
{"formula": "ScCu2AgGa2", "space_group": "P-3m1", "property": "orbital make-up of the electronic states", "method": {"name": "r²SCAN, with Löwdin's projections of the states", "program": "our DFT code", "known_error": "In our tests on 61 crystals, our DFT code and VASP agreed within 0.05 eV on a centre and 1 point on a share nine times in ten, but another choice of orbitals often changes a share by 10 to 60% of itself, and typically moves a centre by 0.1 eV, or by 0.3 for an early metal's d and 0.7 for a metal's p."}, "notes": ["Our DFT code projects the states on free atoms' orbitals, made orthogonal by Löwdin's method, and our own script averages over energy, so counts and shares are approximate.", "A shell's centre is the mean energy of the middle 80% of its filled states, over all its element's atoms, and its marks are the means around their 10% and 90% points. Its count includes its share of the bonds, so a formally empty shell has one too.", "Energies are from the Fermi level, and states are counted down to −12 eV, or −17 for Sc 3d, Ga 4s and Ga 4p. A shell may have gaps between its marks, so its centre is a mean and needn't be a level. Weight in a distant band can pull a mark far out, and the centre too.", "Densities of states are of both spins, and are converged to about 5%, except beside narrow peaks and in dips. Those at the Fermi level are averaged over about 0.1 eV, so beside a steep edge they take in its tail.", "The rest of the states lies in shells that aren't named, such as most elements' outer s, or in no orbital, as between the atoms. Most metals' empty p shells aren't projected on, so their neighbours' counts and shares take in part of that weight.", "The d shell of Sc is wide enough to take in part of the neighbours' states, so its weight in the filled states and at the Fermi level can be too high."], "structure": {"cell": {"a": 4.251, "c": 5.944}, "sites": [["Sc", "1a", 0, 0, 0], ["Cu", "2d", "1/3", "2/3", 0.2642], ["Ag", "1b", 0, 0, 0.5], ["Ga", "2d", "1/3", "2/3", 0.744]], "relaxed_in": "r²SCAN", "starting_structure": "a calculated one from the Alexandria database"}, "values": {"filled_shells": {"Sc 3d": {"electrons_per_atom": 2.0, "centre_eV": -2.08, "lower_mark_eV": -6.1, "upper_mark_eV": -0.2}, "Cu 3d": {"electrons_per_atom": 9.7, "centre_eV": -3.32, "lower_mark_eV": -4.2, "upper_mark_eV": -2.6}, "Ag 4d": {"electrons_per_atom": 9.7, "centre_eV": -5.39, "lower_mark_eV": -6.3, "upper_mark_eV": -3.7}, "Ga 4s": {"electrons_per_atom": 1.4, "centre_eV": -6.73, "lower_mark_eV": -8.9, "upper_mark_eV": -1.9}, "Ga 4p": {"electrons_per_atom": 2.7, "centre_eV": -3.11, "lower_mark_eV": -6.5, "upper_mark_eV": -0.6}}, "states_at_the_fermi_level_per_eV_per_atom": 0.45, "mean_states_per_eV_per_atom_in_ranges_from_the_fermi_level": {"−1.5 to 0 eV": 0.4, "−0.3 to 0 eV": 0.44, "0 to 0.3 eV": 0.4, "0 to 1.5 eV": 0.39}, "shares_at_the_fermi_level_percent": {"Sc 3d": 40, "Ga 4p": 34, "Cu 3d": 10, "Ag 4d": 3, "Ga 4s": 3, "the rest": 10}, "states_at_the_fermi_level_per_eV_per_atom_of_its_element": {"Sc 3d": 1.07, "Cu 3d": 0.14, "Ag 4d": 0.087, "Ga 4s": 0.034, "Ga 4p": 0.46}}, "ground_state": {"method": "r²SCAN", "program": "our DFT code", "energy_above_hull_meV_per_atom": 71, "magnetic_order": "none"}, "notes_on_the_results": {"notes": ["Within 1.5 eV of the Fermi level the density of states, per eV and atom and averaged over about 0.1 eV, is highest (0.46) at +0.45 eV. Within 1.5 eV of the Fermi level it is lowest (0.29) at the upper end of that range."]}, "run_times": {"this_property": ["Our DFT code, r²SCAN single point with density of states (6 atoms, 600 k-points, 3,564-point k-mesh for the density of states): 12 s on 16 vCPUs (AMD EPYC)."]}}